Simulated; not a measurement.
{"formula": "C11H11CdN3O8", "space_group": "P-1", "property": "spin–orbit splittings at the band edges", "method": {"name": "r²SCAN with spin–orbit coupling", "program": "dft", "known_error": "In our tests on 11 semiconductors with no atom heavier than tellurium, r²SCAN's split-off energies were typically 5% under the measured ones (in Carrier and Wei, arXiv:cond-mat/0403409), while its gaps are usually too narrow, and its spin splittings have had only one test against measurement (Sakano et al., arXiv:1205.3005)."}, "notes": ["The bands, and so the gap, were made self-consistent with spin–orbit coupling, with no atom moved.", "The crystal has an inversion, which with time reversal keeps every level twofold, so no band's spins are split.", "Coordinates of k are in the reciprocal axes of the conventional cell.", "The remaining notes are on the crystal's structure and ground state.", "The gap in r²SCAN+rVV10 is typically 20 to 30% too narrow, by our tests."], "values": {"r²SCAN_gap_without_the_coupling_eV": 2.24, "r²SCAN_gap_with_the_coupling_eV": 2.24, "valence_top_at": "zone-boundary point k = (0.5, 0.5, −0.5)", "conduction_bottom_at": "near k = (0.5, −0.33, 0)", "valence_spin_splitting_meV": 0, "valence_spin_splitting_coefficient_α_eV_Å": 0, "conduction_spin_splitting_meV": 0, "conduction_spin_splitting_coefficient_α_eV_Å": 0}, "structure": {"cell": {"a": 8.944, "b": 9.408, "c": 9.417, "alpha": 115.02, "beta": 103.81, "gamma": 101.1}, "sites": [["Cd", "2i", 0.0336, 0.1915, 0.4623], ["C", "2i", 0.1176, 0.9138, 0.2826], ["C", "2i", 0.1411, 0.6769, 0.0425], ["C", "2i", 0.1487, 0.434, 0.7934], ["C", "2i", 0.1916, 0.7822, 0.215], ["C", "2i", 0.2083, 0.5524, 0.9783], ["C", "2i", 0.3153, 0.7686, 0.3255], ["C", "2i", 0.3008, 0.7562, 0.6918], ["C", "2i", 0.3287, 0.5348, 0.0881], ["C", "2i", 0.3408, 0.0186, 0.776], ["C", "2i", 0.3816, 0.6453, 0.2588], ["C", "2i", 0.4889, 0.0038, 0.8341], ["O", "2i", 0.0419, 0.4525, 0.6941], ["O", "2i", 0.0488, 0.9636, 0.1879], ["O", "2i", 0.1291, 0.9738, 0.4341], ["O", "2i", 0.1372, 0.3691, 0.3728], ["O", "2i", 0.2046, 0.3159, 0.743], ["O", "2i", 0.217, 0.1729, 0.1092], ["O", "2i", 0.4053, 0.2464, 0.4907], ["O", "2i", 0.4651, 0.5042, 0.6768], ["N", "2i", 0.2242, 0.8629, 0.6879], ["N", "2i", 0.4611, 0.8382, 0.7801], ["N", "2i", 0.5133, 0.6302, 0.3724], ["H", "2i", 0.0476, 0.6912, 0.9575], ["H", "2i", 0.0634, 0.4208, 0.3343], ["H", "2i", 0.1451, 0.1427, -0.0021], ["H", "2i", 0.1637, 0.0841, 0.1273], ["H", "2i", 0.177, 0.315, 0.2821], ["H", "2i", 0.2465, 0.6228, 0.6295], ["H", "2i", 0.3098, 0.1276, 0.7887], ["H", "2i", 0.3583, 0.8527, 0.4594], ["H", "2i", 0.381, 0.4378, 0.0411], ["H", "2i", 0.3914, 0.9054, 0.0887], ["H", "2i", 0.4495, 0.2104, 0.1964]], "relaxed_in": "r²SCAN+rVV10", "starting_structure": "a measured one from the Crystallography Open Database"}, "ground_state": {"method": "r²SCAN+rVV10", "program": "dft", "energy_above_hull_meV_per_atom": 261, "magnetic_order": "none"}, "notes_on_the_results": {"notes": ["Without the coupling, neither edge is a threefold level that lies clear of the other bands, so no split-off energy is given.", "The remaining notes are on the crystal's structure and ground state.", "Its volume ends 7% smaller than in the measured structure from which it began. The calculation leaves out thermal and zero-point expansion."]}, "run_times": {"this_property": ["r²SCAN single point, 2 runs (68 atoms): 13 s (18 k-points) and 32 s (64 k-points) on 16 vCPUs (AMD EPYC).", "r²SCAN single point with band energies, 2 runs (68 atoms, 18 k-points): 28 s (bands at 67 k-points) and 34 s (bands at 76 k-points) on 16 vCPUs (AMD EPYC).", "r²SCAN+SOC single point with band energies (68 atoms, 18 k-points, with a search for the band edges over many further k-points): 38 s on 16 vCPUs (AMD EPYC).", "Together these used 39 vCPU-minutes."]}}